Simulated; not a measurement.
{"formula": "WFe4Zn", "space_group": "F-43m", "property": "relaxed structure and formation energy", "method": {"name": "r²SCAN", "program": "dft", "known_error": "On magnetic metals in our tests, it missed measured formation enthalpies by 0.08 eV per atom and volumes by 2% on average. Its competing phases and elements may have used any of our builds. Put on one zero, their energies agreed within 0.13 meV per atom in nine of ten, but about one magnetic run in fifty ended in another state."}, "notes": ["A learned potential took the relaxation's first steps, and DFT finished it. No distortion of lower symmetry was looked for, except any that an order of spins or orbitals brings, so the crystal may be unstable against one.", "The values with spin–orbit coupling rest on a further run, with no atom moved and the spins started along c. All the others leave it out.", "The hull is built from a list of measured and predicted phases of these elements, in the same method. Most of those were relaxed by a learned potential and then loosely by DFT, which in a few left the potential's cell as it was.", "In our tests the cohesive energies of 22 transition metals missed by 0.4 eV per atom on average, and a compound carries its elements' errors in proportion.", "The states at the Fermi level are averaged over about 0.1 eV.", "The formation energy is relative to bcc W, ferromagnetic bcc Fe and hcp Zn.", "Our list of phases has no other structure of this formula, so none was compared.", "r²SCAN puts the magnetic metals Cr, Fe and Co too low in energy beside many of their compounds, so one that has been made can seem unstable, most of all where that element is among its competing phases. In our tests, the formation energies of CoSb, Co₂P, Zr₂Co, HfCo₂, FeGe, FeSi and Cr₃Si lay about 0.1 to 0.2 eV per atom above measured ones, but those of Pt's alloys with Cr or Fe (CrPt₃, FePt, FePt₃ and Fe₃Pt) lay about as far below.", "The magnetic orders were compared without spin–orbit coupling, which is strong on W, and can change which is lowest.", "r²SCAN can give a metal moments that are too large, or that the real one lacks, and can choose the wrong order."], "structure": {"cell": {"a": 6.692}, "sites": [["W", "4a", 0, 0, 0], ["Fe", "16e", 0.6246, 0.6246, 0.6246], ["Zn", "4c", 0.25, 0.25, 0.25]], "relaxed_in": "r²SCAN", "before_relaxation": {"source": "a calculated one from the Alexandria database", "space_group": "F-43m", "cell": {"a": 6.666}, "sites": [["W", "4a", 0, 0, 0], ["Fe", "16e", 0.6251, 0.6251, 0.6251], ["Zn", "4c", 0.25, 0.25, 0.25]]}}, "values": {"formation_energy_eV_per_atom": 0.187, "energy_above_hull_meV_per_atom": 194, "cohesive_energy_eV_per_atom": 4.5, "band_gap_eV": 0.0, "states_at_fermi_level_per_eV_per_atom": 0.56, "unenhanced_sommerfeld_coefficient_mJ_per_K2_per_mol_of_atoms": 1.31, "density_g_per_cm3": 10.47, "volume_Å3_per_atom": 12.49, "magnetic_order": "ferrimagnetic", "kind_of_order_is_decided_in_this_method": true, "net_moment_μB_per_formula_unit": 7.75, "formation_energy_with_spin_orbit_eV_per_atom": 0.193, "band_gap_with_spin_orbit_eV": 0.0, "states_at_fermi_level_with_spin_orbit_per_eV_per_atom": 0.57, "dimensions_of_bonding": 3, "is_polar": false, "nearest_neighbours_Å": {"Fe–Fe": 2.36, "Fe–Zn": 2.77, "W–Fe": 2.78}, "neighbours": {"W": "12 Fe at 2.78 Å and 4 Zn at 2.90 Å", "Fe": "6 Fe (3 at 2.36 and 3 at 2.37 Å), 3 Zn at 2.77 Å and 3 W at 2.78 Å [icosahedron]", "Zn": "12 Fe at 2.77 Å and 4 W at 2.90 Å"}, "lowest_mixture_of_other_formulas": [{"formula": "Fe", "share_of_atoms": 0.593}, {"formula": "Fe4Zn9", "space_group": "I-43m", "share_of_atoms": 0.241, "formation_energy_eV_per_atom": -0.031, "structure_is_from": "the Materials Project"}, {"formula": "W", "share_of_atoms": 0.167}], "energy_above_that_mixture_meV_per_atom": 194}, "run_times": {"relaxation_and_ground_state": ["The learned potential PET-OMat, first guess at the structure, which DFT may not use (6 atoms): 8 s on 4 vCPUs (AMD EPYC).", "r²SCAN single point, 3 runs (6 atoms, spin-polarised): from 11 s (5×5×5 k-mesh) to 18 s (432 k-points, light settings) on 4 vCPUs (AMD EPYC), summing to 47 s.", "r²SCAN relaxation (6 atoms, 8×8×8 k-mesh, spin-polarised, 13 steps): 21 s on 4 vCPUs (AMD EPYC).", "r²SCAN relaxation (12 atoms, 256 k-points, spin-polarised, 7 steps): 17 s on 16 vCPUs (AMD EPYC).", "r²SCAN single point, 15 runs: from 5 s (6 atoms, 432 k-points, light settings) to 23 s (12 atoms, 216 k-points, spin-polarised, light settings) on 4 vCPUs (AMD EPYC), summing to 3.4 min.", "r²SCAN single point, 2 runs (12 atoms, spin-polarised): 11 s (216 k-points, light settings) and 12 s (576 k-points) on 16 vCPUs (AMD EPYC).", "r²SCAN single point with band energies (6 atoms, 11×11×11 k-mesh, bands at 108 k-points, spin-polarised): 26 s on 4 vCPUs (AMD EPYC).", "r²SCAN single point with density of states (6 atoms, 6×6×6 k-mesh, 12×12×12 k-mesh for the density of states, spin-polarised): 17 s on 4 vCPUs (AMD EPYC).", "r²SCAN+SOC single point with density of states (6 atoms, 6×6×6 k-mesh, 12×12×12 k-mesh for the density of states): 20 s on 16 vCPUs (AMD EPYC).", "Together these used 37 vCPU-minutes."]}}